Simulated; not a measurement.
{"formula": "CaBeB14", "space_group": "Imma", "property": "relaxed structure and formation energy", "method": {"name": "r²SCAN", "program": "dft", "known_error": "On alloys and other crystals with few anions or none in our tests, it missed measured formation enthalpies by 0.05 eV per atom and volumes by 1.5% on average. Its competing phases and elements may have used any of our builds. Put on one zero, their energies agreed within 0.13 meV per atom in nine of ten, but about one magnetic run in fifty ended in another state."}, "notes": ["A learned potential took the relaxation's first steps, and DFT finished it. No distortion of lower symmetry was looked for, except any that an order of spins or orbitals brings, so the crystal may be unstable against one.", "The hull is built from a list of measured and predicted phases of these elements, in the same method. Most of those were relaxed by a learned potential and then loosely by DFT, which in a few left the potential's cell as it was.", "A label such as B1 counts that element's sites, in the structure's order.", "The formation energy is relative to fcc Ca, hcp Be and α-rhombohedral B.", "Our list of phases has no other structure of this formula, so none was compared."], "structure": {"cell": {"a": 5.749, "b": 10.359, "c": 8.231}, "sites": [["Ca", "4e", 0, 0.25, 0.641], ["Be", "4c", 0.25, 0.25, 0.25], ["B", "8h", 0, 0.0896, 0.1678], ["B", "8h", 0, 0.1554, 0.3647], ["B", "8h", 0, 0.1655, 0.9684], ["B", "16j", 0.1615, 0.0581, 0.8396], ["B", "16j", 0.2463, 0.0806, 0.4529]], "relaxed_in": "r²SCAN", "before_relaxation": {"source": "a calculated one from the Alexandria database", "space_group": "Imma", "cell": {"a": 5.76, "b": 10.371, "c": 8.243}, "sites": [["Ca", "4e", 0, 0.25, 0.641], ["Be", "4c", 0.25, 0.25, 0.25], ["B", "8h", 0, 0.09, 0.1681], ["B", "8h", 0, 0.1556, 0.3651], ["B", "8h", 0, 0.1655, 0.9685], ["B", "16j", 0.1615, 0.058, 0.8394], ["B", "16j", 0.2463, 0.0807, 0.453]]}}, "values": {"formation_energy_eV_per_atom": -0.254, "energy_above_hull_meV_per_atom": 1, "cohesive_energy_eV_per_atom": 6.04, "band_gap_eV": 0.91, "gap_is_direct": false, "least_direct_gap_eV": 1.44, "density_g_per_cm3": 2.72, "volume_Å3_per_atom": 7.66, "magnetic_order": "none", "dimensions_of_bonding": 3, "is_polar": false, "nearest_neighbours_Å": {"B–B": 1.75, "Be–B": 1.98, "Ca–B": 2.48}, "neighbours": {"Ca": "16 B at 2.48 to 2.83 Å [4 more B at 3.14 Å]", "Be": "12 B (4 at 1.98, 4 at 2.30 and 4 at 2.42 Å) [4 more B at 2.86 Å]", "B1": "6 B at 1.76 to 1.82 Å and 2 Be at 2.30 Å", "B2": "4 B (1 at 1.76, 2 at 1.77 and 1 at 1.96 Å), 2 Be at 1.98 Å and 1 Ca at 2.48 Å", "B3": "6 B (1 at 1.75, 2 at 1.80 and 3 at 1.82 Å) and 1 Ca at 2.83 Å", "B4": "6 B (3 at 1.79, 2 at 1.80 and 1 at 1.86 Å) and 2 Ca at 2.74 and 2.79 Å", "B5": "6 B at 1.77 to 1.84 Å, 1 Be at 2.42 Å and 1 Ca at 2.74 Å"}, "shortest_distances_of_other_pairs_Å": {"Be–Be": 2.87, "Ca–Ca": 3.39, "Ca–Be": 3.52}, "lowest_mixture_of_other_formulas": [{"formula": "BeB7", "space_group": "Cm", "share_of_atoms": 0.5, "formation_energy_eV_per_atom": -0.092, "structure_is_from": "our own calculations"}, {"formula": "CaB6", "space_group": "Pm-3m", "share_of_atoms": 0.438, "formation_energy_eV_per_atom": -0.477, "structure_is_from": "the Materials Project"}, {"formula": "B", "share_of_atoms": 0.062}], "energy_above_that_mixture_meV_per_atom": 1}, "notes_on_the_results": {"notes": ["The relaxed crystal is itself among the listed phases, one from Alexandria.", "No moments survive from a start with parallel spins.", "The band gap is indirect, from a point near k = (0, 0, 0.44) to the zone-boundary point k = (0.5, 0, 0.5). The least direct gap lies at the zone-boundary point k = (0.5, 0, 0.5). Here k is in the reciprocal axes of the conventional cell.", "At its size, the gap in r²SCAN is typically 20 to 40% too narrow, by our tests, and can be under half the real one."]}, "run_times": {"relaxation_and_ground_state": ["The learned potential PET-MAD, first guess at the structure, which DFT may not use (32 atoms): 15 s on 4 vCPUs (AMD EPYC).", "r²SCAN single point (32 atoms, 45 k-points, spin-polarised): 17 s on 4 vCPUs (Intel Xeon).", "r²SCAN single point (32 atoms, 192 k-points): 4 s on 16 vCPUs (AMD EPYC).", "r²SCAN relaxation (32 atoms, 45 k-points, 6 steps): 12 s on 16 vCPUs (Intel Xeon).", "r²SCAN single point with band energies, 2 runs (32 atoms, 96 k-points): 7 s (bands at 102 k-points) and 8 s (bands at 12 k-points) on 16 vCPUs.", "Together these used 10 vCPU-minutes."]}}